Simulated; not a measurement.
{"molecule": "Ru(cod)", "what": "The cross section and rate for the ionisation of (1,5-cyclooctadiene)ruthenium by electrons, with its polarisability, in the gas", "formula": "C8H12Ru", "ligands": {"cod": "1,5-cyclooctadiene"}, "about": "Each species is calculated as one molecule in vacuum, in its lowest form found. Molecules are chosen to fill series, and some have never been made.", "series": ["The ions of M(cod), in the gas", "The ions of RuL (L neutral), in the gas", "The ions of Ru(allyl)ₙ(cod), in the gas", "The ions of Ru(acac)ₙ(cod), in the gas", "The ions of Ru(cod)(CO)ₙ, in the gas"], "method": {"structure": "The lowest form found of the neutral, a singlet, from starts that the learned potential OrbMol-v2 proposed. It was relaxed in ωB97X-D3(BJ), in PySCF.", "cross_section": "The binary-encounter-Bethe (BEB) model of Kim and Rudd (Phys. Rev. A 50, 3954), a formula with no fitted constant, on the binding and kinetic energies of Hartree–Fock orbitals from PySCF 2.15.1. Those are in def2-TZVP. The level with the largest share (94%) of the orbital that ωB97X-D3(BJ)'s ion lacks is moved to ωB97M-V's vertical ionisation energy, as is any that lies above that, and the others keep Hartree–Fock's energies, which are often too deep. The rates depend strongly on those levels, so they're rougher than the peak. It's the total over all the ions that a collision gives, but leaves out excitation followed by autoionisation. Orbitals of like energies are listed together. Atoms beyond Ne have that basis uncontracted, and SBKJC core potentials, after Huo and Kim (Chem. Phys. Lett. 319, 576). Ionisation from those cores is left out.", "on_G₀W₀'s_levels": "The same sum, on ωB97X-D3(BJ)'s orbitals in that basis, with their binding energies from PySCF's G₀W₀ (density-fitted, by analytic continuation), and with no level moved. Each estimates a band of the photoelectron spectrum, without spin–orbit coupling, though beyond about 20 eV a real band often breaks up into satellites. Levels that DFT puts deeper than 40 eV only keep DFT's energies, and are marked so. A level's make-up is Löwdin's, in the free atoms' orbitals.", "dipole_and_polarisability": "ωB97M-V without its VV10 term, in PySCF, with all electrons in x2c-TZVPPall and diffuse functions. The polarisability is the electronic part alone, from the dipole in small static fields."}, "checks_against_measurements": ["On 1 measured peak cross section of a transition metal's compound, BEB on Hartree–Fock's levels is off by 0.30 Å² (2.0%), but that is too few to judge. BEB on G₀W₀'s levels is off by 9.7%.", "The rates, and the cross sections away from the peak, aren't checked.", "On 23 measured first photoelectron bands of transition metals' compounds (mostly closed shells), G₀W₀ is off by a mean of 0.25 eV (2.6%) and at most 0.7 eV, which passes the limit of 5% that was set beforehand. Their deeper levels aren't checked.", "On 16 measured polarisabilities (of hydrides, halides, three metallocenes and OsO4), ωB97M-V is off by a mean of 0.31 Å³ (3.6%), which passes the limit of 6% that was set beforehand, as do its trends. It had no case like this one, so this counts as unchecked."], "vertical_ionisation_energy_eV": {"ωB97M-V": 6.24, "PBE0-D3(BJ)": 6.15, "r²SCAN-D4": 6.16, "B2GP-PLYP-D3(BJ)": 6.41}, "Hartree–Fock_orbitals_[binding_eV,kinetic_eV,electrons]": [[8.4, 62.3, 2, "moved to the ionisation energy"], [8.8, 53.2, 4], [9.4, 47.5, 2], [9.6, 37.9, 2], [9.7, 51.9, 2], [11.9, 34.8, 4], [12.8, 30.3, 2], [12.8, 34.2, 2], [13.4, 32.8, 4], [14.8, 35.3, 2], [15.3, 27.3, 4], [16.1, 27.6, 2], [16.6, 26.0, 2], [17.8, 27.1, 2], [18.5, 30.2, 2], [20.0, 35.0, 2], [21.5, 36.3, 2], [24.0, 37.0, 2], [24.7, 38.0, 2], [27.7, 37.8, 4], [29.6, 35.2, 2], [58.1, 59.3, 6], [85.4, 36.9, 2], [304.9, 435.9, 16]], "BEB_cross_section_Å²": {"8 eV": 0.438, "10 eV": 1.37, "12 eV": 3.03, "15 eV": 6.18, "20 eV": 11.9, "30 eV": 19.8, "50 eV": 26.2, "70 eV": 27.4, "100 eV": 26.6, "200 eV": 21.0, "500 eV": 12.3, "1000 eV": 7.45}, "its_peak": {"eV": 72, "Å²": 27.4}, "BEB_rate_coefficient_for_Maxwellian_electrons_m³_per_s": {"kT = 2 eV": {"value": 1.9e-15, "with_the_methods'_highest_and_lowest_ionisation_energies": [1.8e-15, 1.9e-15]}, "kT = 3 eV": {"value": 1e-14, "with_the_methods'_highest_and_lowest_ionisation_energies": [9.7e-15, 1e-14]}, "kT = 5 eV": {"value": 4.9e-14, "with_the_methods'_highest_and_lowest_ionisation_energies": [4.8e-14, 4.9e-14]}, "kT = 10 eV": {"value": 2.1e-13, "with_the_methods'_highest_and_lowest_ionisation_energies": [2.1e-13, 2.1e-13]}}, "on_G₀W₀'s_levels": {"G₀W₀_levels_[binding_eV,kinetic_eV,electrons,make-up]": [[6.3, 63.0, 2, "90% Ru 4d"], [7.2, 62.7, 2, "87% Ru 4d"], [7.9, 53.9, 4, "66% Ru 4d, 28% C 2p"], [9.1, 34.7, 2, "82% C 2p"], [9.2, 39.9, 2, "68% C 2p"], [10.9, 36.1, 2, "69% C 2p, 28% H 1s"], [11.1, 35.3, 2, "75% C 2p, 23% H 1s"], [11.9, 36.4, 2, "64% C 2p, 22% H 1s"], [12.0, 31.1, 2, "57% C 2p, 40% H 1s"], [12.3, 33.0, 4, "72% C 2p, 23% H 1s"], [13.3, 35.5, 2, "86% C 2p"], [14.2, 28.0, 4, "68% C 2p, 27% H 1s"], [14.7, 28.3, 2, "70% C 2p, 24% H 1s"], [15.2, 26.8, 2, "67% C 2p, 24% H 1s"], [16.1, 30.2, 2, "50% C 2p, 30% H 1s"], [16.7, 27.6, 2, "54% C 2p, 28% H 1s"], [17.7, 35.9, 2, "44% C 2p, 29% C 2s"], [19.0, 37.3, 2, "40% C 2p, 31% C 2s"], [20.9, 38.0, 2, "46% C 2s, 31% C 2p"], [21.4, 38.8, 2, "45% C 2s, 33% C 2p"], [23.7, 38.8, 4, "62% C 2s"], [25.2, 35.7, 2, "67% C 2s"], [51.2, 59.7, 6, "98% Ru 4p", "DFT's"], [74.6, 37.2, 2, "95% Ru 4s", "DFT's"], [279.1, 435.5, 16, "99% C 1s", "DFT's"]], "BEB_cross_section_Å²": {"8 eV": 0.546, "10 eV": 2.28, "12 eV": 4.4, "15 eV": 8.52, "20 eV": 15.3, "30 eV": 24.3, "50 eV": 30.9, "70 eV": 31.9, "100 eV": 30.5, "200 eV": 23.8, "500 eV": 13.8, "1000 eV": 8.34}, "its_peak": {"eV": 68, "Å²": 31.9}, "BEB_rate_coefficient_for_Maxwellian_electrons_m³_per_s": {"kT = 2 eV": 2.7e-15, "kT = 3 eV": 1.4e-14, "kT = 5 eV": 6.5e-14, "kT = 10 eV": 2.7e-13}, "agreement": "Its first level, at 6.34 eV, is 2% above ωB97M-V's vertical ionisation energy. Its peak is 16% above that on Hartree–Fock's levels, and its rate at kT = 3 eV is 39% above theirs."}, "in_ωB97M-V": {"dipole_moment_D": 1.85, "mean_polarisability_Å³": 18.4}, "atoms_in_ωB97X-D3(BJ)_Å": "Ru 0.000 0.000 0.000; C -1.795 2.212 0.951; C -2.017 1.031 1.916; C -0.893 0.011 1.810; C 0.511 0.325 1.942; C 1.006 1.744 2.229; C 1.313 2.497 0.919; C 0.504 1.940 -0.242; C -0.934 1.792 -0.240; H -1.314 3.056 1.473; H -2.765 2.595 0.598; H -2.954 0.515 1.648; H -2.146 1.386 2.956; H -1.185 -1.012 2.107; H 1.153 -0.480 2.336; H 0.250 2.285 2.820; H 1.907 1.707 2.861; H 2.379 2.367 0.668; H 1.155 3.585 1.039; H 0.968 2.101 -1.232; H -1.430 1.865 -1.222", "run_times": ["ωB97X-D3(BJ) relaxations of a neutral species, with its vibrations, and its single points in four functionals and with spin–orbit coupling, and its ions at that structure, its Hartree–Fock orbitals and its dipole in small fields, in PySCF (21 atoms): 1,356 s on 8 vCPUs (Intel Xeon).", "ωB97X-D3(BJ) single points of a neutral and its cation, with the neutral's Hartree–Fock orbitals and G0W0 levels, in PySCF (21 atoms): 197 s on 8 vCPUs (Intel Xeon)."]}